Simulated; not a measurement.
{"formula": "Li2AgI3", "space_group": "Cc", "property": "Bader charges", "method": {"name": "r²SCAN+rVV10, with Bader's analysis of the density", "program": "our DFT code", "known_error": "In our tests on over 100 crystals, our DFT code's and VASP's mean charges of an element differed by 0.01 e in the median, and by about 0.3 e at most, in perchlorates, where our DFT code's match a calculation with all the electrons."}, "notes": ["Sites are numbered by element in the order of the structure's list, and are given only where an element's atoms differ by 0.05 e or more.", "A Bader charge is not an oxidation state: in a salt it's usually smaller, and in an alloy it also counts how the atoms share the space.", "Our own script averages the atoms' charges, and gives any maximum of the density on a bond between two like atoms of a non-metal or metalloid to those atoms.", "The values leave out spin–orbit coupling.", "The remaining notes are on the crystal's structure and ground state.", "r²SCAN+rVV10 puts Cu's and Ag's filled d levels too high, so such a compound's gap is typically 1 to 2 eV too narrow, and can close.", "With spin–orbit coupling a gap in r²SCAN+rVV10 is usually too narrow, so it needn't be nearer the real one than the gap without."], "values": {"mean_charges_e": {"Li": 0.89, "Ag": 0.34, "I": -0.71}, "charges_of_unlike_sites_e": {"I1": -0.62, "I2": -0.75, "I3": -0.75}, "mean_basin_volumes_Å3": {"Li": 4.1, "Ag": 25.6, "I": 54.0}}, "structure": {"cell": {"a": 7.826, "b": 13.567, "c": 7.848, "beta": 109.5}, "sites": [["Li", "4a", 0, 0.0825, 0], ["Li", "4a", 0.0029, 0.2489, 0.5003], ["Ag", "4a", 0.0027, 0.4144, 0.0022], ["I", "4a", 0.3715, 0.0874, 0.1191], ["I", "4a", 0.374, 0.2557, 0.6299], ["I", "4a", 0.3864, 0.4165, 0.1298]], "relaxed_in": "r²SCAN+rVV10", "starting_structure": "a calculated one from the Alexandria database"}, "ground_state": {"method": "r²SCAN+rVV10", "program": "our DFT code", "energy_above_hull_meV_per_atom": 10, "magnetic_order": "none"}, "run_times": {"this_property": ["Our DFT code, r²SCAN+rVV10 single point with Bader charges (12 atoms, 108 k-points): 29 s on 16 vCPUs (Intel Xeon)."]}}